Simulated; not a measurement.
{"material": "HfO2 with Gd on 6.25% of the cation sites and compensating vacancies on 1.56% of the O sites, stress-free", "wanted": "its permittivity, stiffness and piezoelectric constants", "series": ["Fluorite oxides with 2 Gd on cation sites and 1 anion vacancy, in a cell of 32 formula units, stress-free: the host changes", "HfO2 with 2 X on cation sites and 1 anion vacancy, in a cell of 32 formula units, stress-free: the element X changes", "HfO2 with 2n Gd on cation sites and n anion vacancies, in a cell of 32 formula units, stress-free: the number n changes"], "method": "Plane-wave PAW DFT in our DFT code, at 0 K, in a neutral periodic cell of 32 formula units, Hf30Gd2O63, with a smooth cutoff centred at 570 eV (510 in HSE06). Structures were searched with the learned potential PET-MAD, and relaxed on the forces of r²SCAN+rVV10. The cations are in one fixed quasi-random arrangement. Vacancies and guest anions are on the lowest sites that a search of each stress-free phase found. The search for the tetragonal phase leans against forms in which Hf and Zr lose their eighth bond, so such a form can lie lower. The cell's edges are relaxed and its angles held, but for the monoclinic one. The 4f shell of Gd is held in the core. Values in r²SCAN, PBEsol, LDA and HSE06 are each relaxed again in that functional, on its own lattice. Gaps are between the last filled and the first empty level on four k-points that include Γ, after a search for lower electronic states. Optical permittivities and Born charges are by perturbation theory, on k-points that our DFT code refines. The ions' harmonic response, the stiffness and the Berry phases are by finite differences on the k-point (¼, ¼, ¼), and in HSE06 on those four points.", "definitions": "Permittivities are relative and at fixed strain, stiffnesses are at fixed field, and piezoelectric constants are the proper ones. All are those of one domain, with no part from moving walls, hopping defects or a change of phase. Axes 1, 2 and 3 are x, y and z, which lie along or near each cell's a, b and c. In the polar phase a is the long axis, and c points along the polarisation as counted from the fluorite structure. The tetragonal phase has a cell like the fluorite's, and its fourfold axis is that of its largest shift, which is usually a. d33f is along c, with the plane across it clamped. A mean is a third of the trace. The effective polar frequency is that at which one vibration with all the Born charges' strength would give the ions' part of the permittivity. The shifts are means along axis 3, for a field or a strain along it, and linearity is tested only there. Coordinations are Hoppe's effective ones.", "known_errors": ["Mean errors of r²SCAN+rVV10 against measurements at room temperature, with marks that were set beforehand: monoclinic and polar fluorites' static permittivity, 17% on 4 values (mark 25%); bulk yttria-stabilised zirconia's static permittivity, 21% on 4 values (mark 20%) and 44% on 1 change with doping, which misses; doped tetragonal and cubic films' static permittivity, 41% on 6 values (mark 25%), which misses; yttria-stabilised zirconia's optical permittivity, 9% on 1 value (mark 10%).", "For HfO2 and its alloys alone, the sizes were off by these amounts: static permittivity −31 to +145% (8 values).", "For ZrO2 and its alloys alone, the sizes were off by these amounts: static permittivity −11 to +27% (6 values); optical permittivity +9% (1 value).", "Laboratories differ by up to about half on these permittivities. Stiffnesses, piezoelectric constants, strained films and uncompensated vacancies weren't checked against measurements.", "Against denser k-meshes, in one or two doped cells, the semilocal permittivities, stiffnesses and e33 moved by 0.2% at most, and the shears' e by under 2%, but the one k-point splits tetragonal HfO2's two equal principal values by up to 6%.", "In 16 polar cells VASP, along our DFT code's patterns of shifts, differed on average by 2.9% in the ions' part of ε33, 3.7% in e33 and 0.6% in C33.", "In 3 doped hafnias, the standard deviation between two or three quasi-random arrangements was 0 to 2% in the monoclinic phase's mean static permittivity, 1 to 5% in the polar one's, 18 to 39% in the tetragonal one's and 7 to 43% in e33.", "In 5 doped zirconias, the standard deviation between two or three quasi-random arrangements was 0 to 1% in the monoclinic phase's mean static permittivity, 1 to 10% in the polar one's, 2 to 7% in the tetragonal one's and 3 to 32% in e33."], "doubts": ["Some of these results are doubtful; see the notes after them."], "phases": {"polar orthorhombic (Pca2₁)": {"mean_static_permittivity": {"r²SCAN+rVV10": 21.2, "r²SCAN": 21.9, "PBEsol": 22.6, "LDA": 21.4, "HSE06": 21.2}, "static_permittivity_11_22_33": {"r²SCAN+rVV10": [18.8, 22.5, 22.4], "r²SCAN": [19.3, 23.4, 23.1], "PBEsol": [20.0, 24.4, 23.3], "LDA": [19.0, 23.1, 22.1], "HSE06": [18.6, 22.4, 22.5]}, "mean_optical_permittivity": {"r²SCAN+rVV10": 4.69, "r²SCAN": 4.66, "PBEsol": 5.08, "LDA": 5.11, "HSE06": 4.37}, "e33_C_per_m2": {"r²SCAN+rVV10": -1.42, "r²SCAN": -1.29, "PBEsol": -1.33, "LDA": -1.47, "HSE06": -1.27}, "e31_C_per_m2": {"r²SCAN+rVV10": -1.42, "r²SCAN": -1.68, "PBEsol": -1.36, "LDA": -1.08, "HSE06": -1.7}, "e32_C_per_m2": {"r²SCAN+rVV10": -1.45, "r²SCAN": -1.45, "PBEsol": -1.38, "LDA": -1.36, "HSE06": -1.39}, "e15_C_per_m2": {"r²SCAN+rVV10": -0.21, "r²SCAN": -0.27, "PBEsol": -0.2, "LDA": -0.12, "HSE06": -0.29}, "e24_C_per_m2": {"r²SCAN+rVV10": 0.6, "r²SCAN": 0.59, "PBEsol": 0.64, "LDA": 0.68, "HSE06": 0.51}, "d33_pm_per_V": {"r²SCAN+rVV10": -2.4, "r²SCAN": -1.8, "PBEsol": -2.2, "LDA": -2.8, "HSE06": -1.7}, "d31_pm_per_V": {"r²SCAN+rVV10": -2.1, "r²SCAN": -3.4, "PBEsol": -2.2, "LDA": -0.9, "HSE06": -3.7}, "d32_pm_per_V": {"r²SCAN+rVV10": -2.1, "r²SCAN": -1.9, "PBEsol": -2.1, "LDA": -2.1, "HSE06": -1.7}, "d15_pm_per_V": {"r²SCAN+rVV10": -2.4, "r²SCAN": -3.4, "PBEsol": -2.5, "LDA": -1.3, "HSE06": -3.7}, "d24_pm_per_V": {"r²SCAN+rVV10": 6.6, "r²SCAN": 6.5, "PBEsol": 7.6, "LDA": 7.6, "HSE06": 5.5}, "d33f_pm_per_V": {"r²SCAN+rVV10": -3.72, "r²SCAN": -3.34, "PBEsol": -3.61, "LDA": -3.86, "HSE06": -3.25}, "C11_C22_C33_GPa": {"r²SCAN+rVV10": [384, 392, 386], "r²SCAN": [361, 391, 389], "PBEsol": [367, 376, 372], "LDA": [403, 395, 385], "HSE06": [354, 398, 395]}, "C23_C13_C12_GPa": {"r²SCAN+rVV10": [128, 117, 151], "r²SCAN": [127, 108, 141], "PBEsol": [126, 116, 147], "LDA": [135, 133, 165], "HSE06": [128, 104, 138]}, "C44_C55_C66_GPa": {"r²SCAN+rVV10": [92, 86, 124], "r²SCAN": [90, 80, 119], "PBEsol": [85, 80, 117], "LDA": [90, 88, 126], "HSE06": [92, 78, 118]}, "Hill_bulk_and_shear_moduli_GPa": {"r²SCAN+rVV10": [217, 110], "r²SCAN": [210, 107], "PBEsol": [210, 103], "LDA": [227, 109], "HSE06": [209, 107]}, "gap_eV": {"r²SCAN+rVV10": 3.8, "r²SCAN": 3.88, "PBEsol": 3.4, "LDA": 3.35, "HSE06": 4.99}, "lattice_constants_A": {"r²SCAN+rVV10": [5.251, 5.036, 5.076], "r²SCAN": [5.267, 5.049, 5.092], "PBEsol": [5.247, 5.036, 5.074], "LDA": [5.199, 4.996, 5.029], "HSE06": [5.266, 5.054, 5.095]}, "what_explains_them_in_r²SCAN+rVV10": {"volume_per_cation_site_A3": 33.56, "density_g_per_cm3": 10.325, "by_element": {"Gd": {"coordination": 6.4, "bond_A": 2.29, "bader_charge_e": 2.2, "mean_born_charge_e": 4.02, "shift_against_O_pm_per_MV_per_cm": 0.96, "shift_against_O_pm_per_percent_of_strain": -1.93}, "Hf": {"coordination": 6.7, "bond_A": 2.129, "bader_charge_e": 2.73, "mean_born_charge_e": 5.17, "shift_against_O_pm_per_MV_per_cm": 0.73, "shift_against_O_pm_per_percent_of_strain": -1.01}, "O": {"coordination": 3.4, "bond_A": 2.134, "bader_charge_e": -1.37, "mean_born_charge_e": -2.59}}, "largest_shear_stress_that_the_held_shape_leaves_GPa": 0.5, "anions'_mean_polar_shift_A": 0.274, "vacancies'_and_guest_anions'_sites": [{"what": "anion vacancy", "bonded_sites": ["Gd", "Hf", "Hf"], "nearest_dopant_A": 2.0}], "effective_polar_frequency_per_cm": 303, "ions'_part_of_the_permittivity_33": {"linear": 17.7, "between fields of ±1 MV/cm": 17.7}, "with_the_ions_clamped": {"e33_C_per_m2": 0.58, "C33_GPa": 442}, "ions'_part_of_e33_C_per_m2": {"linear": -2.0, "between strains of ±0.5%": -2.01}}}, "tetragonal (P4₂/nmc)": {"mean_static_permittivity": {"r²SCAN+rVV10": 74.1, "r²SCAN": 28.5, "PBEsol": 61.6, "LDA": 42.1, "HSE06": 27.1}, "static_permittivity's_principal_values": {"r²SCAN+rVV10": [20.7, 70.4, 131.2], "r²SCAN": [22.0, 30.0, 33.6], "PBEsol": [22.1, 72.0, 90.7], "LDA": [22.5, 46.2, 57.5], "HSE06": [21.4, 28.4, 31.7]}, "mean_optical_permittivity": {"r²SCAN+rVV10": 4.73, "r²SCAN": 4.66, "PBEsol": 5.14, "LDA": 5.18, "HSE06": 4.38}, "gap_eV": {"r²SCAN+rVV10": 4.98, "r²SCAN": 4.82, "PBEsol": 4.38, "LDA": 4.28, "HSE06": 6.0}, "lattice_constants_A": {"r²SCAN+rVV10": [5.157, 5.07, 5.081], "r²SCAN": [5.176, 5.113, 5.112], "PBEsol": [5.147, 5.067, 5.079], "LDA": [5.085, 5.024, 5.038], "HSE06": [5.172, 5.113, 5.112]}, "share_of_Hf_and_Zr_with_eight_bonds_of_those_that_vacancies_allow": {"r²SCAN+rVV10": 0.99, "r²SCAN": 0.23, "PBEsol": 0.99, "LDA": 0.99, "HSE06": 0.23}, "no_value": {"r²SCAN+rVV10": "It's unstable against some strain, so nothing that rests on its stiffness is given."}, "what_explains_them_in_r²SCAN+rVV10": {"volume_per_cation_site_A3": 33.21, "density_g_per_cm3": 10.433, "by_element": {"Gd": {"coordination": 7.8, "bond_A": 2.342, "bader_charge_e": 2.22, "mean_born_charge_e": 4.04, "shift_against_O_pm_per_MV_per_cm": 4.75}, "Hf": {"coordination": 6.7, "bond_A": 2.141, "bader_charge_e": 2.74, "mean_born_charge_e": 5.25, "shift_against_O_pm_per_MV_per_cm": 3.88}, "O": {"coordination": 3.4, "bond_A": 2.151, "bader_charge_e": -1.37, "mean_born_charge_e": -2.63}}, "largest_shear_stress_that_the_held_shape_leaves_GPa": 0.7, "anions'_mean_tetragonal_shift_along_a_b_c_A": [0.22, 0.0, 0.07], "vacancies'_and_guest_anions'_sites": [{"what": "anion vacancy", "bonded_sites": ["Hf", "Hf", "Hf", "Hf"], "nearest_dopant_A": 4.0}], "effective_polar_frequency_per_cm": 149, "ions'_part_of_the_permittivity_33": {"linear": 90.5, "between fields of ±1 MV/cm": 97.2}}}, "monoclinic (P2₁/c)": {"mean_static_permittivity": {"r²SCAN+rVV10": 17.1, "r²SCAN": 17.5, "PBEsol": 18.1, "LDA": 17.2, "HSE06": 16.9}, "static_permittivity's_principal_values": {"r²SCAN+rVV10": [14.4, 17.7, 19.3], "r²SCAN": [14.9, 18.0, 19.7], "PBEsol": [15.2, 18.5, 20.4], "LDA": [14.4, 17.7, 19.5], "HSE06": [14.6, 17.3, 18.9]}, "mean_optical_permittivity": {"r²SCAN+rVV10": 4.51, "r²SCAN": 4.48, "PBEsol": 4.88, "LDA": 4.91, "HSE06": 4.21}, "Hill_bulk_and_shear_moduli_GPa": {"r²SCAN+rVV10": [197, 96]}, "gap_eV": {"r²SCAN+rVV10": 4.3, "r²SCAN": 4.37, "PBEsol": 3.84, "LDA": 3.78, "HSE06": 5.49}, "lattice_constants_A": {"r²SCAN+rVV10": [5.298, 5.135, 5.192], "r²SCAN": [5.326, 5.155, 5.194], "PBEsol": [5.302, 5.137, 5.188], "LDA": [5.248, 5.09, 5.151], "HSE06": [5.331, 5.166, 5.188]}, "what_explains_them_in_r²SCAN+rVV10": {"angles_deg": [90.0, 90.0, 99.2], "volume_per_cation_site_A3": 34.85, "density_g_per_cm3": 9.941, "by_element": {"Gd": {"coordination": 6.8, "bond_A": 2.29, "bader_charge_e": 2.2, "mean_born_charge_e": 3.93, "shift_against_O_pm_per_MV_per_cm": 0.5}, "Hf": {"coordination": 6.6, "bond_A": 2.123, "bader_charge_e": 2.72, "mean_born_charge_e": 5.11, "shift_against_O_pm_per_MV_per_cm": 0.51}, "O": {"coordination": 3.4, "bond_A": 2.13, "bader_charge_e": -1.36, "mean_born_charge_e": -2.56}}, "largest_shear_stress_that_the_held_shape_leaves_GPa": 0.5, "vacancies'_and_guest_anions'_sites": [{"what": "anion vacancy", "bonded_sites": ["Hf", "Hf", "Hf"], "nearest_dopant_A": 3.6}], "effective_polar_frequency_per_cm": 341, "ions'_part_of_the_permittivity_33": {"linear": 13.1, "between fields of ±1 MV/cm": 13.1}}}}, "changes": {"from": "HfO2, stress-free", "the polar phase's mean static permittivity": {"r²SCAN+rVV10": 0.3, "r²SCAN": 0.3, "PBEsol": 0.3, "LDA": 0.3, "HSE06": 0.4, "methods_agree_on_the_sign": "yes"}, "the polar phase's e33, in C/m²": {"r²SCAN+rVV10": -0.02, "r²SCAN": -0.02, "PBEsol": 0.01, "LDA": 0.0, "HSE06": 0.03, "methods_agree_on_the_sign": "no"}, "the polar phase's d33 with its plane clamped, in pm/V": {"r²SCAN+rVV10": -0.3, "r²SCAN": -0.24, "PBEsol": -0.19, "LDA": -0.22, "HSE06": -0.14, "methods_agree_on_the_sign": "yes"}, "the tetragonal phase's mean static permittivity": {"r²SCAN+rVV10": -5.5, "r²SCAN": -93.6, "PBEsol": -23.8, "LDA": -14.1, "HSE06": -54.2, "methods_agree_on_the_sign": "yes"}, "the monoclinic phase's mean static permittivity": {"r²SCAN+rVV10": -0.2, "r²SCAN": -0.1, "PBEsol": -0.1, "LDA": -0.3, "HSE06": -0.1, "methods_agree_on_the_sign": "too close to tell"}}, "r²SCAN+rVV10_structure_of_the_polar_phase": {"cell_A": [[10.502, 0.0, 0.0], [0.0, 10.073, 0.0], [0.0, 0.0, 10.152]], "fractional_positions": {"Gd": "0.9891 0.9961 0.9971; 0.7624 0.4924 0.7456", "Hf": "0.9844 0.9908 0.5011; 0.0190 0.7549 0.7481; 0.0193 0.7577 0.2492; 0.9850 0.4900 0.9997; 0.9843 0.4904 0.4971; 0.0152 0.2588 0.7497; 0.0175 0.2615 0.2516; 0.7656 0.9864 0.7454; 0.7679 0.9950 0.2545; 0.7395 0.7684 0.0184; 0.7356 0.7603 0.4963; 0.7668 0.4909 0.2497; 0.7333 0.2577 0.0015; 0.7338 0.2555 0.4982; 0.4834 0.9916 0.9978; 0.4823 0.9935 0.4969; 0.4982 0.7639 0.7414; 0.5148 0.7586 0.2484; 0.4856 0.4895 0.0042; 0.4865 0.4873 0.5037; 0.5156 0.2542 0.7511; 0.5164 0.2586 0.2502; 0.2605 0.9923 0.7500; 0.2666 0.9918 0.2486; 0.2351 0.7556 0.9992; 0.2325 0.7577 0.4975; 0.2682 0.4873 0.7504; 0.2688 0.4913 0.2529; 0.2332 0.2622 0.0043; 0.2336 0.2574 0.5000", "O": "0.8556 0.8429 0.8704; 0.8834 0.8506 0.6241; 0.8690 0.8560 0.3771; 0.8775 0.8498 0.1340; 0.9396 0.5913 0.8220; 0.8235 0.5929 0.5520; 0.9370 0.5867 0.3109; 0.8114 0.5868 0.0573; 0.8733 0.3427 0.8791; 0.8844 0.3520 0.6213; 0.8660 0.3556 0.3748; 0.8834 0.3593 0.1276; 0.9297 0.0852 0.7961; 0.8112 0.0822 0.5617; 0.9350 0.0914 0.3207; 0.8088 0.0947 0.0798; 0.6144 0.8608 0.8746; 0.6279 0.8903 0.6248; 0.6150 0.8926 0.3756; 0.6316 0.9016 0.1275; 0.5839 0.6458 0.5948; 0.6852 0.6630 0.3166; 0.5718 0.6585 0.0705; 0.6120 0.3865 0.8790; 0.6268 0.3806 0.6196; 0.6184 0.3967 0.3738; 0.6334 0.3935 0.1267; 0.6784 0.1473 0.8269; 0.5667 0.1534 0.5723; 0.6803 0.1604 0.3218; 0.5611 0.1611 0.0704; 0.3627 0.8563 0.8721; 0.3785 0.8575 0.6195; 0.3654 0.8549 0.3716; 0.3876 0.8556 0.1212; 0.4496 0.5901 0.8249; 0.3265 0.5954 0.5764; 0.4364 0.5922 0.3266; 0.3212 0.5911 0.0742; 0.3668 0.3554 0.8758; 0.3831 0.3536 0.6262; 0.3693 0.3560 0.3778; 0.3825 0.3550 0.1278; 0.4324 0.0843 0.8173; 0.3154 0.0905 0.5706; 0.4336 0.0903 0.3200; 0.3166 0.0879 0.0674; 0.1219 0.8835 0.8669; 0.1329 0.8944 0.6211; 0.1166 0.8948 0.3746; 0.1420 0.8862 0.1288; 0.1907 0.6545 0.8192; 0.0714 0.6568 0.5694; 0.1845 0.6582 0.3219; 0.0656 0.6615 0.0672; 0.1195 0.3940 0.8763; 0.1353 0.3945 0.6268; 0.1195 0.3948 0.3763; 0.1354 0.4042 0.1275; 0.1780 0.1553 0.8275; 0.0668 0.1611 0.5676; 0.1858 0.1605 0.3207; 0.0717 0.1752 0.0785"}}, "notes_on_the_results": {"doubts": ["In r²SCAN and HSE06 the tetragonal cell has distorted with the cell's own period, and only 23% of the Hf and Zr that could have eight bonds keep them. That can halve its permittivity. The other methods are in a less distorted form.", "In r²SCAN+rVV10 the tetragonal cell would deform if it were wholly free, so its permittivity is only that of a held cell. The other methods weren't tested for that.", "The methods disagree widely on the tetragonal phase's mean static permittivity: from 27.1 to 74.1."]}, "run_times": ["one phase's search with PET-MAD, and its r²SCAN+rVV10 relaxations in our DFT code, 3 runs (95 atoms): 1,047 to 1,539 s each on 4 vCPUs (AMD EPYC).", "one phase's search with PET-MAD, and its r²SCAN+rVV10 relaxations in our DFT code, 3 runs (95 atoms): 1,189 to 1,769 s each on 8 vCPUs (AMD EPYC).", "r²SCAN+rVV10 relaxations and responses to fields and strains, for 3 phases, in our DFT code (95 atoms): 3,083 s on 16 vCPUs (AMD EPYC).", "the phases relaxed again in r²SCAN, in our DFT code, with steps from PET-MAD (95 atoms): 433 s on 4 vCPUs (AMD EPYC).", "r²SCAN relaxations and responses to fields and strains, for 3 phases, in our DFT code (95 atoms): 1,647 s on 16 vCPUs (AMD EPYC).", "the phases relaxed again in PBEsol, in our DFT code, with steps from PET-MAD (95 atoms): 191 s on 4 vCPUs (AMD EPYC).", "PBEsol relaxations and responses to fields and strains, for 3 phases, in our DFT code (95 atoms): 2,694 s on 8 vCPUs (AMD EPYC).", "the phases relaxed again in LDA, in our DFT code, with steps from PET-MAD (95 atoms): 214 s on 4 vCPUs (AMD EPYC).", "LDA relaxations and responses to fields and strains, for 3 phases, in our DFT code (95 atoms): 1,894 s on 8 vCPUs (AMD EPYC).", "HSE06 relaxations and responses to fields and strains, for 3 phases, in our DFT code (95 atoms): 494 s on one H200."]}